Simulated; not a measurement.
{"formula": "Sc2I2Cl", "space_group": "C2/m", "property": "refractive index and optical absorption", "method": {"name": "r²SCAN+rVV10 by independent particles, moved to HSE06's gap, without excitons, local fields, phonons or spin–orbit coupling", "program": "dft", "known_error": "In our tests on 54 crystals with direct gaps over 1.2 eV, it missed the refractive index measured below the gap by 3% on average, while Abbe numbers were about a quarter too high, and absorption near the edge was often only half the measured."}, "notes": ["Local fields would lower the index and the absorption most for light polarised perpendicular to its chains. If p, d or f levels of I form a band edge, spin–orbit coupling mixes them, which can brighten a weak or forbidden transition, though not one that parity forbids, and can shrink the spread between polarisations.", "The onsets share the error of HSE06's gap. In our tests on 150 semiconductors to which it gave 1 to 4 eV, HSE06 missed the measured gap by 0.3 eV on average, and was up to about 1 eV too narrow in ionic ones.", "Coordinates of k are in the reciprocal axes of the conventional cell."], "caution": "Some of these results are doubtful; see the notes after them.", "structure": {"cell": {"a": 17.217, "b": 3.77, "c": 10.749, "beta": 116.21}, "sites": [["Sc", "4i", 0.0535, 0, 0.2385], ["Sc", "4i", 0.4084, 0, -0.0168], ["I", "4i", 0.128, 0, 0.8317], ["I", "4i", 0.3872, 0, 0.5394], ["Cl", "4i", 0.183, 0, 0.1931]], "relaxed_in": "r²SCAN+rVV10", "starting_structure": "a calculated one from the Open Quantum Materials Database"}, "values": {"refractive_index_at_long_wavelengths": 2.69, "electronic_permittivity": 7.23, "refractive_index_at_589_nm": 2.04, "refractive_index_at_589_nm_by_polarisation": {"nearly perpendicular to the ab plane": 1.78, "along b": 2.06, "at 9° from a": 2.27}, "birefringence_at_long_wavelengths": 0.237, "birefringence_at_589_nm": 0.497, "abbe_number": null, "onset_of_direct_absorption_at_1_per_μm_eV": 1.37, "onset_above_band_gap_eV": 0.34, "onset_of_direct_absorption_at_10_per_μm_eV": 1.49, "direct_absorption_at_589_nm_per_μm": 16, "efficiency_of_an_ideal_solar_cell_0.5_μm_thick_by_direct_absorption_percent": 22.8}, "ground_state": {"method": "r²SCAN+rVV10", "program": "dft", "energy_above_hull_meV_per_atom": 6, "magnetic_order": "none"}, "notes_on_the_results": {"notes": ["Every transition is moved up by 0.34 eV, which makes the least direct gap 1.37 eV, as in HSE06. The band gap in HSE06 is 1.03 eV, and without phonons nothing is absorbed between the two.", "The transition across r²SCAN+rVV10's least direct gap, at a point near k = (0.01, 0.44, −0.5), is forbidden or nearly so: its Kane energy 2|p|²/m is under 0.01 eV. The first transition at that point whose mean Kane energy is 1 eV or more lies 2.91 eV higher.", "Some polarisation reaches 1 per μm at 1.37 eV, and at 1.46 eV all of them do, a spread of 0.10 eV. The first polarisation lies at 10° from a and the last along b, 90° apart.", "Up to 8 eV, the mean ε₂, smoothed by 0.1 eV, has peaks of 11 at 1.7 eV, 5.1 at 4.3 eV and 4.0 at 6.2 eV.", "Light of 589 nm lies above the direct gap, so the index there is the real part of a complex one, which we haven't tested and which can change fast with the wavelength. The mean index rises by 0.1919 from 656 to 486 nm, for an Abbe number of 5.5, which doesn't count, since the crystal absorbs at or near those wavelengths.", "Sunlight (AM1.5G) offers 46.8 mA/cm² above the band gap of 1.03 eV, of which a film 500 nm thick on a mirror, with no reflection at its front, absorbs 34.0 by direct transitions. With only the radiative loss of a perfect absorber with that gap, a film's efficiency would be 22.8%. With so indirect a gap a real film also absorbs with a phonon's help, as silicon does, and could be far more efficient.", "The remaining notes are on the crystal's structure and ground state.", "The crystal's relaxation moved far from the starting structure.", "At its size, the gap in r²SCAN+rVV10 is typically 20 to 40% too narrow, by our tests, and can be under half the real one."]}, "run_times": {"this_property": ["HSE06 single point with band energies (10 atoms, 60 k-points, bands at 5 k-points): 23 s on 16 vCPUs (AMD EPYC).", "r²SCAN+rVV10 single point with independent-particle optics (10 atoms, 120 k-points, 60-point k-mesh for the optics, 138 bands, k·p interpolation between the k-points): 1.9 min on 4 vCPUs (Intel Xeon).", "r²SCAN+rVV10 single point with independent-particle optics (10 atoms, 120 k-points, 1 k-point for the optics, 37 empty bands): 14 s on 16 vCPUs (AMD EPYC).", "Together these used 18 vCPU-minutes."]}}